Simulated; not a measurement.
{"formula": "C5H5ClCuN2O3", "space_group": "C2/c", "property": "refractive index and optical absorption", "method": {"name": "r²SCAN+rVV10 by independent particles, moved to HSE06's gap, without excitons, local fields, phonons or spin–orbit coupling", "program": "dft", "known_error": "We have no test on magnets, and in our tests on 54 other crystals with direct gaps over 1.2 eV, it missed the refractive index measured below the gap by 3% on average."}, "notes": ["The onsets share the error of HSE06's gap. In our tests on nine magnetic oxides of copper, HSE06's gap was always wider than the measured one, by 1.4 eV on average.", "Coordinates of k are in the reciprocal axes of the conventional cell.", "The remaining notes are on the crystal's structure and ground state.", "r²SCAN binds monovalent Cu in oxides too weakly against divalent Cu and the metal, by about 0.1 eV for each Cu atom in our test against measurement. So it makes Cu₂O unstable against CuO and Cu, though the real one is stable. r²SCAN binds monovalent Cu in halides too weakly against divalent Cu and the metal, by 0.3 to 0.5 eV for each Cu atom in our tests against measurement. So it makes the real CuCl, CuBr and CuI unstable, and halides with less Cu too stable.", "Without a U, the gap in r²SCAN+rVV10 of a compound with moments on an open d shell can be several times too narrow.", "r²SCAN+rVV10 can choose the wrong magnetic order, or give one to a crystal that really has none."], "caution": "Some of these results are doubtful; see the notes after them.", "structure": {"cell": {"a": 17.973, "b": 6.124, "c": 13.295, "beta": 104.48}, "sites": [["Cu", "8f", 0.1168, 0.0653, 0.1432], ["C", "8f", 0.0838, 0.2027, 0.9203], ["C", "8f", 0.0896, 0.1714, 0.8193], ["C", "8f", 0.1373, 0.1355, 0.4642], ["C", "8f", 0.1395, 0.1718, 0.3619], ["C", "8f", 0.1691, 0.2921, 0.5509], ["O", "8f", 0.1624, 0.2289, 0.64], ["O", "8f", 0.2002, 0.4622, 0.5327], ["O", "8f", 0.2321, 0.2052, 0.1719], ["N", "8f", 0.1087, 0.0494, 0.9919], ["N", "8f", 0.1165, 0.0166, 0.2907], ["H", "8f", 0.0598, 0.35, 0.9444], ["H", "8f", 0.0738, 0.299, 0.7611], ["H", "8f", 0.1609, 0.3241, 0.3385], ["H", "8f", 0.227, 0.3404, 0.131], ["H", "8f", 0.2333, 0.2683, 0.76], ["Cl", "8f", 0.0377, 0.3508, 0.1321]], "relaxed_in": "r²SCAN+rVV10", "starting_structure": "a measured one from the Crystallography Open Database"}, "values": {"refractive_index_at_long_wavelengths": 1.79, "electronic_permittivity": 3.22, "refractive_index_at_589_nm": 1.84, "refractive_index_at_589_nm_by_polarisation": {"perpendicular to the bc plane": 1.66, "along b": 1.91, "along c": 1.94}, "birefringence_at_long_wavelengths": 0.253, "birefringence_at_589_nm": 0.28, "abbe_number": 22, "onset_of_direct_absorption_at_1_per_μm_eV": 3.42, "onset_above_band_gap_eV": 0.01, "onset_of_direct_absorption_at_10_per_μm_eV": 4.67, "direct_absorption_at_589_nm_per_μm": 0, "efficiency_of_an_ideal_solar_cell_0.5_μm_thick_by_direct_absorption_percent": 1.1}, "ground_state": {"method": "r²SCAN+rVV10", "program": "dft", "energy_above_hull_meV_per_atom": 198, "magnetic_order": "antiferromagnetic", "kind_of_order_is_decided_in_this_method": false}, "notes_on_the_results": {"notes": ["Every transition is moved up by 1.75 eV, which makes the least direct gap 3.42 eV, as in HSE06. That is also its band gap, to within 0.02 eV.", "The transition across r²SCAN+rVV10's least direct gap, at the zone-boundary point k = (0.5, 0.5, 0), is forbidden or nearly so: its Kane energy 2|p|²/m is under 0.01 eV. The first transition at that point whose mean Kane energy is 1 eV or more lies 2.73 eV higher.", "The polarisations' onsets lie close together: their spread, from where one reaches 1 per μm to where all do, is 0.03 eV.", "Up to 10 eV, the mean ε₂, smoothed by 0.1 eV, has 5 peaks, of which the lowest in energy and the most prominent are 3.5 at 5.5 eV, 3.3 at 6.2 eV, 1.9 at 7.1 eV and 2.8 at 9.1 eV.", "The shift exceeds the gap that it corrects, so the strength of the absorption near the edge is uncertain. Where that absorption is strong, the index is uncertain too, even at long wavelengths. In a magnet one shift for all transitions is crude, and those within an ion's own shell, which colour many such crystals, are missing. Local fields would lower the index and the absorption most for light polarised perpendicular to its chains.", "The remaining notes are on the crystal's structure and ground state.", "Its volume ends 6% smaller than in the measured structure from which it began. The calculation leaves out thermal and zero-point expansion.", "The magnetic order is undecided, since the lowest states are too close to rank with confidence.", "The gap depends on the order: in r²SCAN+rVV10 and on the same k-points, another state, with a net moment of 0.5 μB per formula unit, has a gap that is 0.06 eV narrower."]}, "run_times": {"this_property": ["HSE06 single point with band energies (68 atoms, 15 k-points, bands at 6 k-points, spin-polarised): 2.4 min on 32 vCPUs (AMD EPYC).", "r²SCAN+rVV10 single point with independent-particle optics (68 atoms, 60 k-points, 326 bands, k·p interpolation between the k-points, spin-polarised): 3.4 min on 16 vCPUs (AMD EPYC).", "r²SCAN+rVV10 single point with independent-particle optics (68 atoms, 60 k-points, 1 k-point for the optics, 89 empty bands, spin-polarised): 3.6 min on 16 vCPUs (AMD EPYC).", "Together these used 3.2 vCPU-hours."]}}